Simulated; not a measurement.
{"formula": "Ta3VW6", "space_group": "P2_1/m", "property": "Bader charges", "method": {"name": "r²SCAN, with Bader's analysis of the density", "program": "our DFT code", "known_error": "In our tests on over 100 crystals, our DFT code's and VASP's mean charges of an element differed by 0.01 e in the median, and by about 0.3 e at most, in perchlorates, where our DFT code's match a calculation with all the electrons."}, "notes": ["Sites are numbered by element in the order of the structure's list, and are given only where an element's atoms differ by 0.05 e or more.", "A Bader charge is not an oxidation state: in a salt it's usually smaller, and in an alloy it also counts how the atoms share the space.", "Our own script averages the atoms' charges, and gives any maximum of the density on a bond between two like atoms of a non-metal or metalloid to those atoms.", "Electrons between the atoms, as in an electride, count as an atom's unless the density has a maximum there.", "The values leave out spin–orbit coupling."], "values": {"mean_charges_e": {"Ta": 0.7, "V": 0.81, "W": -0.49}, "charges_of_unlike_sites_e": {"Ta1": 0.68, "Ta2": 0.73, "Ta3": 0.69, "W1": -0.51, "W2": -0.6, "W3": -0.43, "W4": -0.16, "W5": -0.6, "W6": -0.62}, "mean_basin_volumes_Å3": {"Ta": 14.4, "V": 10.4, "W": 18.0}}, "structure": {"cell": {"a": 7.811, "b": 4.5, "c": 9.549, "beta": 105.78}, "sites": [["Ta", "2e", 0.0517, 0.25, 0.4015], ["Ta", "2e", 0.2507, 0.25, 0.0006], ["Ta", "2e", 0.8479, 0.25, 0.7979], ["V", "2e", 0.4507, 0.25, 0.5984], ["W", "2e", 0.1564, 0.25, 0.6986], ["W", "2e", 0.3585, 0.25, 0.3062], ["W", "2e", 0.5463, 0.25, 0.8969], ["W", "2e", 0.6489, 0.25, 0.2019], ["W", "2e", 0.741, 0.25, 0.4974], ["W", "2e", 0.9475, 0.25, 0.1015]], "relaxed_in": "r²SCAN", "starting_structure": "a calculated one from the Alexandria database"}, "ground_state": {"method": "r²SCAN", "program": "our DFT code", "energy_above_hull_meV_per_atom": 40, "magnetic_order": "none"}, "run_times": {"this_property": ["Our DFT code, r²SCAN single point with Bader charges (20 atoms, 280 k-points): 57 s on 16 vCPUs (Intel Xeon)."]}}